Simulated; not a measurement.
{"formula": "CrBe2", "space_group": "P6_3/mmc", "property": "Bader charges", "method": {"name": "r²SCAN, with Bader's analysis of the density", "program": "our DFT code", "known_error": "In our tests on over 100 crystals, our DFT code's and VASP's mean charges of an element differed by 0.01 e in the median, and by about 0.3 e at most, in perchlorates, where our DFT code's match a calculation with all the electrons."}, "notes": ["A Bader charge is not an oxidation state: in a salt it's usually smaller, and in an alloy it also counts how the atoms share the space.", "Our own script averages the atoms' charges, and gives any maximum of the density on a bond between two like atoms of a non-metal or metalloid to those atoms.", "The remaining notes are on the crystal's structure and ground state.", "A real form can lie above another if it is made at high pressure or temperature. DFT can also misrank two forms, as r²SCAN puts rutile above anatase, and hcp Co above bcc.", "r²SCAN puts the magnetic metals Cr, Fe and Co too low in energy beside many of their compounds, so one that has been made can seem unstable, most of all where that element is among its competing phases.", "In an intermetallic compound, boride, carbide or silicide of a transition metal, the gap in r²SCAN can be too wide as well as too narrow.", "r²SCAN can choose the wrong magnetic order, or give one to a crystal that really has none."], "caution": "Some of these results are doubtful; see the notes after them.", "values": {"mean_charges_e": {"Cr": 0.08, "Be": null}, "mean_basin_volumes_Å3": {"Cr": 12.8, "Be": 4.4}, "electrons_outside_the_atoms_per_formula_unit": null}, "structure": {"cell": {"a": 4.307, "c": 7.08}, "sites": [["Cr", "4f", "1/3", "2/3", 0.0646], ["Be", "2a", 0, 0, 0], ["Be", "6h", 0.8318, 0.6636, 0.25]], "relaxed_in": "r²SCAN", "starting_structure": "a calculated one from the Materials Project"}, "ground_state": {"method": "r²SCAN", "program": "our DFT code", "energy_above_hull_meV_per_atom": 12, "magnetic_order": "antiferromagnetic"}, "notes_on_the_results": {"notes": ["The density has maxima away from the nuclei, whose 1.91 electrons per formula unit belong to no atom.", "Some are so faint that a small change of the density could remove them. Be has +0.92 e with them and about +0.63 without, so its charge is not settled.", "The basins leave out 24% of the cell, where the density is under 0.001 electrons per bohr³ or belongs to no atom.", "The remaining notes are on the crystal's structure and ground state.", "The crystal lies 12 meV per atom above another structure of this formula, one from our own calculations in space group Fd-3m."]}, "run_times": {"this_property": ["Our DFT code, r²SCAN single point with Bader charges (12 atoms, 486 k-points, spin-polarised): 1.8 min on 4 vCPUs (AMD EPYC)."]}}